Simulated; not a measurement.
{"formula": "AgBiSnS4", "space_group": "Imma", "property": "electronic permittivity and Born charges", "method": {"name": "HSE06 perturbation theory, with the ions held, on the structure from r²SCAN+rVV10", "program": "dft", "known_error": "In our tests of HSE06 on 19 crystals without moments, the electronic permittivity was typically 2% from the measured one, and at worst 35% too low."}, "notes": ["The indices and the reflectance, at normal incidence, hold well below the gap and above the vibrations, and the polarisability is by Clausius and Mossotti's relation. A single permittivity is a mean over directions, and the single index and the reflectance follow from the mean electronic permittivity. The principal indices are listed lowest first, and the birefringence is their spread.", "Tensors have x along a and y in the plane of a and b, and a Born tensor is that of the atom at its site's listed position, with a row for each direction of the field. An element's sites are numbered in the structure's order.", "The structure's stability wasn't tested in HSE06.", "The values leave out spin–orbit coupling.", "The remaining notes are on the crystal's structure and ground state.", "r²SCAN+rVV10 puts Cu's and Ag's filled d levels too high, so such a compound's gap is typically 0.6 to 1.1 eV too narrow, and can close."], "caution": "Some of these results are doubtful; see the notes after them.", "structure": {"cell": {"a": 7.722, "b": 7.891, "c": 11.138}, "sites": [["Ag", "4e", 0, 0.25, 0.6272], ["Bi", "4a", 0, 0, 0], ["Sn", "4c", 0.25, 0.25, 0.25], ["S", "8h", 0, 0.0242, 0.2522], ["S", "8i", 0.2527, 0.25, 0.0222]], "relaxed_in": "r²SCAN+rVV10", "starting_structure": "a calculated one from the Alexandria database"}, "values": {"electronic_permittivity": 8.05, "refractive_index": 2.84, "principal_refractive_indices": [2.772, 2.869, 2.872], "birefringence": 0.1, "reflectance_below_the_gap": 0.229, "electronic_polarisability_Å3_per_formula_unit": 28.4, "electronic_permittivity_tensor": [[7.68, 0, 0], [0, 8.23, 0], [0, 0, 8.25]], "born_charges_e": [{"site": "Ag", "mean": 1.21, "tensor": [[1.13, 0, 0], [0, 1.21, 0], [0, 0, 1.28]]}, {"site": "Bi", "mean": 4.65, "tensor": [[3.38, 0, 0], [0, 6.05, 2.18], [0, 2.03, 4.52]]}, {"site": "Sn", "mean": 4.29, "tensor": [[5.19, 0, 1.63], [0, 3.31, 0], [1.66, 0, 4.37]]}, {"site": "S1", "mean": -2.5, "tensor": [[-2.46, 0, 0], [0, -2.08, -0.58], [0, -0.22, -2.96]]}, {"site": "S2", "mean": -2.57, "tensor": [[-2.39, 0, -0.41], [0, -3.2, 0], [-0.81, 0, -2.13]]}]}, "ground_state": {"method": "r²SCAN+rVV10", "program": "dft", "energy_above_hull_meV_per_atom": 26, "magnetic_order": "none"}, "notes_on_the_results": {"notes": ["Where the gap without exact exchange is narrow or closed, as it is here, HSE06's electronic permittivity can be far off. In our test on PbS, as HSE06 relaxed it, it was 24% too low."]}, "run_times": {"this_property": ["HSE06 single point (14 atoms, 3×3×3 k-mesh): 25 s on 16 vCPUs (Intel Xeon).", "HSE06 DFPT permittivity and Born charges with their ground state (14 atoms, 3×3×3 k-mesh, 6×6×6 k-mesh for the field's response in a reduced basis, 2×2×2 k-mesh for the exact exchange in that response): 33 min on 32 vCPUs (Intel Xeon).", "Together these used 18 vCPU-hours."]}}